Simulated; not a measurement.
{"formula": "Cr2O(PO4)", "space_group": "C2/c", "property": "effective masses", "method": {"name": "r²SCAN+U without spin–orbit coupling or phonons, as the bare bands' conductivity masses, averaged over each edge's carriers at 300 K", "program": "The DFT code and BoltzTraP2 26.3.1"}, "notes": ["A carrier's mass is the harmonic mean over directions.", "The distance to the next band is the least at one k-point, among the states within 0.1 eV of the edge.", "The moments are held in their order, which a real crystal may have lost at 300 K. Another order, even of nearly the same energy, can halve or double a heavy mass.", "These masses can depend strongly on the U, and with the same U two codes differed by a quarter in one of our tests. Real carriers in such a crystal may hop as small polarons, which are left out.", "Coordinates of k are in the reciprocal axes of the conventional cell.", "The remaining notes are on the crystal's structure and ground state.", "In our tests on oxides, the gap in r²SCAN with a U missed measured ones by 0.5 eV on average, and was about as often too wide as too narrow.", "r²SCAN+U can choose the wrong magnetic order, or give one to a crystal that really has none."], "caution": "Some of these results are doubtful; see the notes after them.", "values": {"electron_mass_mₑ": 2.7, "electron_masses_by_direction_mₑ": {"along b": 1.9, "at 10° from a": 1.9, "at 10° from the normal to the ab plane": 15}, "electron_density_of_states_mass_mₑ": 5.1, "effective_density_of_conduction_states_at_300_K_per_cm3": 2.9e+20, "conduction_bottom_at": "zone-boundary point k = (0, 1, 0)", "distance_to_the_next_conduction_band_of_its_spin_eV": 0.24, "hole_mass_mₑ": 12, "hole_masses_by_direction_mₑ": {"along b": 6.3, "at 2° from a": 15, "at 2° from the normal to the ab plane": 37}, "hole_density_of_states_mass_mₑ": 15, "effective_density_of_valence_states_at_300_K_per_cm3": 1.5e+21, "valence_top_at": "zone-boundary point k = (0.5, 0.5, −0.5)", "distance_to_the_next_valence_band_of_its_spin_eV": 0.77}, "structure": {"cell": {"a": 7.382, "b": 8.049, "c": 6.98, "beta": 120.32}, "sites": [["Cr", "4a", 0, 0, 0], ["Cr", "4c", 0.25, 0.25, 0], ["P", "4e", 0, 0.4021, 0.25], ["O", "4e", 0, 0.8639, 0.25], ["O", "8f", 0.0472, 0.2906, 0.1046], ["O", "8f", 0.1902, 0.4807, 0.8785]], "relaxed_in": "r²SCAN+U (U = 1 eV on Cr)", "starting_structure": "a calculated one from the Materials Project"}, "ground_state": {"method": "r²SCAN+U", "program": "dft", "energy_above_hull_meV_per_atom": 40, "magnetic_order": "antiferromagnetic"}, "notes_on_the_results": {"notes": ["The gap of these bands, 1.12 eV, is well under HSE06's, 2.59, but HSE06 can overstate the gaps of such compounds, so either may be the nearer."], "on_the_method": {"known_error": "We have no test on magnets or on bands as narrow as its holes', whose masses depend strongly on the functional and the U, and whose real carriers often hop as small polarons."}}, "run_times": {"this_property": ["r²SCAN+U single point with band energies, 5 runs (16 atoms, 200 k-points, spin-polarised): from 25 s (bands at 267 k-points) to 44 s (bands at 320 k-points) on 16 vCPUs (AMD EPYC), summing to 3.0 min.", "BoltzTraP2, band interpolation and Boltzmann transport (16 atoms, 6 bands, 687 irreducible k-points): 19 s on 4 vCPUs (AMD EPYC).", "Together these used 50 vCPU-minutes."]}}